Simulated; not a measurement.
{"formula": "La3SbN2", "space_group": "Pmmn", "property": "Bader charges", "method": {"name": "r²SCAN, with Bader's analysis of the density", "program": "our DFT code", "known_error": "In our tests on over 100 crystals, our DFT code's and VASP's mean charges of an element differed by 0.01 e in the median, and by about 0.3 e at most, in perchlorates, where our DFT code's match a calculation with all the electrons."}, "notes": ["A Bader charge is not an oxidation state: in a salt it's usually smaller, and in an alloy it also counts how the atoms share the space.", "Our own script averages the atoms' charges, and gives any maximum of the density on a bond between two like atoms of a non-metal or metalloid to those atoms.", "The values leave out spin–orbit coupling."], "caution": "The crystal's structure or ground state is in some doubt; see the notes after the results.", "structure": {"origin_choice": 2, "cell": {"a": 4.385, "b": 12.608, "c": 5.341}, "sites": [["La", "2a", 0.25, 0.25, 0.2226], ["La", "4e", 0.25, 0.0258, 0.7498], ["Sb", "2b", 0.25, 0.75, 0.3077], ["N", "4e", 0.25, 0.0588, 0.1826]], "relaxed_in": "r²SCAN", "starting_structure": "a calculated one from the Alexandria database"}, "values": {"mean_charges_e": {"La": 1.73, "Sb": -1.69, "N": -1.75}, "mean_basin_volumes_Å3": {"La": 22.3, "Sb": 46.6, "N": 17.1}}, "ground_state": {"method": "r²SCAN", "program": "our DFT code", "energy_above_hull_meV_per_atom": 13, "magnetic_order": "none"}, "notes_on_the_results": {"notes": ["The remaining notes are on the crystal's structure and ground state.", "In r²SCAN, a gap as narrow as this crystal's is often half the real one, or less."]}, "run_times": {"this_property": ["Our DFT code, r²SCAN single point with Bader charges (12 atoms, 120 k-points): 24 s on 4 vCPUs (AMD EPYC)."]}}